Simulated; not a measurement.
{"formula": "Zr4CuAg", "space_group": "P4/mmm", "property": "plasma frequency and Fermi velocity", "method": {"name": "r²SCAN", "program": "The DFT code and BoltzTraP2 26.3.1", "known_error": "In our tests on 28 metals, its plasma frequencies missed the measured ones by 13% in the median and were mostly too high, most of all in the magnets Fe and FeSn, at 1.7 and 2.6 times the measured."}, "notes": ["BoltzTraP2 interpolated the bands from 424 irreducible k-points. The sums over the Fermi surface are at 300 K, without spin–orbit coupling. The plasma frequency is Drude's, unscreened. All electrons are taken to have one mean free path λ, which isn't calculated. Correlations that make electrons heavier are left out."], "structure": {"cell": {"a": 3.241, "c": 11.592}, "sites": [["Zr", "2g", 0, 0, 0.3301], ["Zr", "2h", 0.5, 0.5, 0.1464], ["Cu", "1a", 0, 0, 0], ["Ag", "1d", 0.5, 0.5, 0.5]], "relaxed_in": "r²SCAN", "starting_structure": "a calculated one from the Open Quantum Materials Database"}, "values": {"plasma_frequency_eV": 3.16, "rms_fermi_velocity_1e5_m_per_s": 3.7, "resistivity_times_mean_free_path_1e-16_ohm_m2": 19.9, "lowest_plasma_frequency_eV": 2.79, "highest_plasma_frequency_eV": 3.33, "resistivity_times_mean_free_path_along_best_axis_1e-16_ohm_m2": 17.1, "resistivity_times_mean_free_path_along_worst_axis_1e-16_ohm_m2": 29.8}, "ground_state": {"method": "r²SCAN", "program": "dft", "energy_above_hull_meV_per_atom": 0, "magnetic_order": "none"}, "notes_on_the_results": {"notes": ["The plasma frequency is 3.33 eV in the ab plane and 2.79 along c, with a root mean square of 3.16. On their own k-mesh, these sums have 0.57 states per eV and atom at the Fermi level.", "The resistivity times λ is 17.1 × 10⁻¹⁶ Ω m² in the ab plane and 29.8 along c, with a harmonic mean of 19.9."]}, "run_times": {"this_property": ["r²SCAN single point with band energies, 2 runs (6 atoms, 392 k-points): 13 s (bands at 72 k-points) and 17 s (bands at 164 k-points) on 4 vCPUs (AMD EPYC).", "r²SCAN single point with band energies, 3 runs (6 atoms, 392 k-points): from 9 s (bands at 424 k-points) to 12 s (bands at 320 k-points) on 16 vCPUs (AMD EPYC), summing to 31 s.", "BoltzTraP2, band interpolation and Boltzmann transport, 3 runs (6 atoms, 6 bands): from 3 s (72 irreducible k-points) to 6 s (424 irreducible k-points) on 4 vCPUs (AMD EPYC), summing to 12 s.", "Together these used 11 vCPU-minutes."]}}